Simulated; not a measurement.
{"formula": "Li2SrYF8", "space_group": "I-4", "property": "orbital make-up of the electronic states", "method": {"name": "r²SCAN, with Löwdin's projections of the states", "program": "our DFT code", "known_error": "In our tests on 61 crystals, our DFT code and VASP agreed within 0.05 eV on a centre and 1 point on a share nine times in ten, but another choice of orbitals often changes a share by 10 to 60% of itself, and typically moves a centre by 0.1 eV, or by 0.3 for an early metal's d and 0.7 for a metal's p."}, "notes": ["Our DFT code projects the states on free atoms' orbitals, made orthogonal by Löwdin's method, and our own script averages over energy, so counts and shares are approximate.", "A shell's centre is the mean energy of the middle 80% of its filled states, over all its element's atoms, and its marks are the means around their 10% and 90% points. Its count includes its share of the bonds, so a formally empty shell has one too.", "What a shell has below the lowest energy that is counted, as in the 2s bands of N, O and F, is left out, so its count can be short.", "Energies are from the Fermi level, and states are counted down to −12 eV. A shell may have gaps between its marks, so its centre is a mean and needn't be a level. Weight in a distant band can pull a mark far out, and the centre too.", "Densities of states are of both spins, and are converged to about 5%, except beside narrow peaks and in dips. Those at the Fermi level are averaged over about 0.1 eV, so beside a steep edge they take in its tail.", "The rest of the states lies in shells that aren't named, such as most elements' outer s, or in no orbital, as between the atoms. Most metals' empty p shells aren't projected on, so their neighbours' counts and shares take in part of that weight.", "The empty d shell of Sr is projected on for the shares, and not for the counts.", "The d shells of Sr and Y are wide enough to take in part of the neighbours' states, so their weight in the filled states and at the Fermi level can be too high.", "The remaining notes are on the crystal's structure and ground state.", "r²SCAN can give a metal moments that are too large, or that the real one lacks, and can choose the wrong order."], "caution": "The crystal's structure or ground state is in some doubt; see the notes after the results.", "structure": {"cell": {"a": 5.226, "c": 11.35}, "sites": [["Li", "2a", 0, 0, 0], ["Li", "2c", 0, 0.5, 0.25], ["Sr", "2b", 0, 0, 0.5], ["Y", "2d", 0, 0.5, 0.75], ["F", "8g", 0.1306, 0.2744, 0.9122], ["F", "8g", 0.1634, 0.779, 0.321]], "relaxed_in": "r²SCAN", "starting_structure": "a calculated one from the Alexandria database"}, "values": {"filled_shells": {"Y 4d": {"electrons_per_atom": 0.9, "centre_eV": -2.06, "lower_mark_eV": -2.5, "upper_mark_eV": -1.3}, "F 2p": {"electrons_per_atom": 5.6, "centre_eV": -1.26, "lower_mark_eV": -2.3, "upper_mark_eV": -0.4}}, "states_at_the_fermi_level_per_eV_per_atom": 0.85, "mean_states_per_eV_per_atom_in_ranges_from_the_fermi_level": {"−1.5 to 0 eV": 1.62, "−0.3 to 0 eV": 0.88, "0 to 0.3 eV": 0.28, "0 to 1.5 eV": 0.057}, "shares_at_the_fermi_level_percent": {"F 2p": 99, "the rest": 1}, "states_at_the_fermi_level_per_eV_per_atom_of_its_element": {"Sr 4d": 0.036, "Y 4d": 0.02, "F 2p": 1.26}}, "ground_state": {"method": "r²SCAN", "program": "our DFT code", "energy_above_hull_meV_per_atom": 92, "magnetic_order": "ferromagnetic", "kind_of_order_is_decided_in_this_method": false}, "notes_on_the_results": {"notes": ["Within 1.5 eV of the Fermi level the density of states, per eV and atom and averaged over about 0.1 eV, is highest (2.12) at −0.95 eV. It stays above half of that from −2.48 to −0.33 eV, which reaches beyond those 1.5 eV. Within 1.5 eV of the Fermi level it is lowest (0.000) at the upper end of that range.", "The remaining notes are on the crystal's structure and ground state.", "The magnetic order is undecided, since a rougher run with opposed spins, which are slight within the atomic spheres, ended near or below parallel spins and wasn't followed up.", "The ground state's Fermi level lies less than 0.1 eV below a gap of about 8.5 eV, with 1 hole between them for every 12 atoms. The crystal's carriers and moments are those of holes in its anions' p bands. A functional without exact exchange spreads such holes too far, and so can a hybrid on the same symmetric structure. A real crystal would probably trap them, on single anions or in bonds between two, and not be a magnetic metal."]}, "run_times": {"this_property": ["Our DFT code, r²SCAN single point with density of states, 2 runs (12 atoms, 8×8×8 k-mesh, 14×14×14 k-mesh for the density of states, spin-polarised): 1.8 to 1.9 min each on 16 vCPUs (Intel Xeon).", "Of these, the runs added for the analysis of the shells (methods run: r²SCAN) used 30 vCPU-minutes.", "Of these, the runs added for the analysis of the Fermi level (methods run: r²SCAN) used 28 vCPU-minutes.", "A calculation may also rest on runs that weren't added for it."]}}